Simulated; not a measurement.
{"formula": "Ba2Zn3In4Sn", "space_group": "P-4m2", "property": "Mössbauer parameters", "of": {"nucleus": "119Sn"}, "method": {"name": "r²SCAN", "program": "dft", "known_error": "In our tests its isomer shifts missed 27 measured ones by 0.12 mm/s on average, and its splittings were typically a quarter off, and too large for tin(II)."}, "notes": ["The parameters are for atoms at rest. Velocities are for the γ ray of 23.87 keV. The splitting has the sign of eQVzz, for the excited level's tabulated quadrupole moment Q of −132 mb (Stone, IAEA, INDC(NDS)-0833, 2021).", "The isomer shift is against CaSnO₃ or SnO₂, from the density at the nucleus by a straight line that is fitted to the measured shifts of 27 sites. How well it ranks similar crystals hasn't been tested.", "Spin–orbit coupling is left out, which can move the gradients at and beside In and Sn. In our tests it moved some heavy elements' by next to nothing, and Bi's in Bi₂Se₃ by over half."], "structure": {"cell": {"a": 4.758, "c": 11.791}, "sites": [["Ba", "2g", 0, 0.5, 0.2533], ["Zn", "1a", 0, 0, 0], ["Zn", "2g", 0, 0.5, 0.6282], ["In", "1c", 0.5, 0.5, 0.5], ["In", "1d", 0, 0, 0.5], ["In", "2g", 0, 0.5, 0.8575], ["Sn", "1b", 0.5, 0.5, 0]], "relaxed_in": "r²SCAN", "starting_structure": "a calculated one from the Alexandria database"}, "values": {"sites": {"Sn": {"isomer_shift_mm_per_s": 2.16, "quadrupole_splitting_mm_per_s": 0.87, "Vzz_1e21_V_per_m2": -10.5, "asymmetry": 0, "Vzz_axis": "along c"}}}, "ground_state": {"method": "r²SCAN", "program": "dft", "energy_above_hull_meV_per_atom": 55, "magnetic_order": "none"}, "notes_on_the_results": {"notes": ["By Löwdin's projections, Sn's valence shell holds 1.33 s and 2.77 p electrons, of which the p orbital along the axis of Vzz holds 0.95 electrons, and the two across it 0.91 each on average. These counts move charge from anions to cations, so they compare only between sites with like neighbours, and to about 0.03 electron. In our tests an imbalance of under 0.2 electron followed the gradient poorly. In a few test crystals an s electron was worth about +3.6 mm/s of shift, and a p electron −0.4."]}, "run_times": {"this_property": ["r²SCAN single point with electric field gradients, 2 runs (10 atoms): 19 s (726 k-points) and 25 s (1,440 k-points) on 16 vCPUs (AMD EPYC).", "r²SCAN single point (10 atoms, 384 k-points): 50 s on 4 vCPUs (AMD EPYC).", "Together these used 15 vCPU-minutes."]}}